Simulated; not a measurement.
{"formula": "Co2Ge", "space_group": "Pnma", "property": "Bader charges", "method": {"name": "r²SCAN, with Bader's analysis of the density", "program": "our DFT code", "known_error": "In our tests on over 100 crystals, our DFT code's and VASP's mean charges of an element differed by 0.01 e in the median, and by about 0.3 e at most, in perchlorates, where our DFT code's match a calculation with all the electrons."}, "notes": ["Sites are numbered by element in the order of the structure's list, and are given only where an element's atoms differ by 0.05 e or more.", "A Bader charge is not an oxidation state: in a salt it's usually smaller, and in an alloy it also counts how the atoms share the space.", "Our own script averages the atoms' charges, and gives any maximum of the density on a bond between two like atoms of a non-metal or metalloid to those atoms.", "Electrons between the atoms, as in an electride, count as an atom's unless the density has a maximum there.", "The remaining notes are on the crystal's structure and ground state.", "r²SCAN puts the magnetic metals Cr, Fe and Co too low in energy beside many of their compounds, so one that has been made can seem unstable, most of all where that element is among its competing phases.", "r²SCAN can give a metal moments that are too large, or that the real one lacks, and can choose the wrong order."], "structure": {"cell": {"a": 4.988, "b": 3.819, "c": 7.144}, "sites": [["Co", "4c", 0.0365, 0.25, 0.2236], ["Co", "4c", 0.1743, 0.25, 0.5624], ["Ge", "4c", 0.2033, 0.25, 0.8954]], "relaxed_in": "r²SCAN", "starting_structure": "a calculated one from the Materials Project"}, "values": {"mean_charges_e": {"Co": -0.04, "Ge": 0.07}, "charges_of_unlike_sites_e": {"Co1": 0.06, "Co2": -0.13}, "mean_basin_volumes_Å3": {"Co": 10.8, "Ge": 12.5}}, "ground_state": {"method": "r²SCAN", "program": "our DFT code", "energy_above_hull_meV_per_atom": 81, "magnetic_order": "ferromagnetic"}, "run_times": {"this_property": ["Our DFT code, r²SCAN single point with Bader charges (12 atoms, 640 k-points, spin-polarised): 82 s on 16 vCPUs (AMD EPYC)."]}}